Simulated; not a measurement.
{"formula": "C28H26N4O8", "space_group": "P-1", "property": "relaxed structure and formation energy", "method": {"name": "r²SCAN+rVV10", "program": "dft", "known_error": "On molecular and organic crystals with hydrogen in our tests, none with a Hubbard U, it put 14 formation energies 0.1 eV per atom below their measured enthalpies, and made volumes 5% too small, on average. Its competing phases and elements may have used any of our builds. Put on one zero, their energies agreed within 0.13 meV per atom in nine of ten, but about one magnetic run in fifty ended in another state."}, "notes": ["The hull is built from a list of measured and predicted phases of these elements, in the same method. Most of those were relaxed by a learned potential and then loosely by DFT, which in a few left the potential's cell as it was.", "The formation energy leaves out zero-point energy, which matters with so much hydrogen.", "The cohesive energy is relative to free atoms, and not to free molecules.", "An organic compound can lie far above the hull and still keep, since its bonds change only over high barriers.", "The groups are judged by their atoms' distances, and leave out bonds to metals.", "A label such as C1 counts that element's sites, in the structure's order.", "The formation energy is relative to graphite, H₂ molecules, O₂ molecules and N₂ molecules.", "Our list of phases has no other structure of this formula, so none was compared.", "In a crystal of molecules, the gap in r²SCAN+rVV10 was typically 35 to 45% narrower than by G₀W₀ in our tests."], "caution": "Some of these results are doubtful; see the notes after them.", "structure": {"cell": {"a": 6.977, "b": 8.477, "c": 11.281, "alpha": 99.88, "beta": 104.9, "gamma": 109.41}, "sites": [["C", "2i", -0.0022, 0.2806, 0.1344], ["C", "2i", 0.0147, 0.7539, 0.9937], ["C", "2i", 0.0232, 0.2143, 0.4481], ["C", "2i", 0.0808, 0.9582, 0.5252], ["C", "2i", 0.1345, 0.3714, 0.5638], ["C", "2i", 0.1412, 0.367, 0.9735], ["C", "2i", 0.1583, 0.4314, 0.2224], ["C", "2i", 0.1863, 0.9121, 0.0902], ["C", "2i", 0.2281, 0.9302, 0.2208], ["C", "2i", 0.2607, 0.0871, 0.6455], ["C", "2i", 0.2963, 0.514, 0.068], ["C", "2i", 0.3135, 0.0495, 0.0545], ["C", "2i", 0.3899, 0.081, 0.3081], ["C", "2i", 0.4714, 0.1955, 0.1487], ["H", "2i", 0.1025, 0.7598, 0.6163], ["H", "2i", 0.1148, 0.8085, 0.833], ["H", "2i", 0.1367, 0.2094, 0.3982], ["H", "2i", 0.1533, 0.9363, 0.4522], ["H", "2i", 0.1448, 0.3475, 0.8768], ["H", "2i", 0.1374, 0.8285, 0.2553], ["H", "2i", 0.1724, 0.4636, 0.3223], ["H", "2i", 0.2888, 0.0473, 0.9553], ["H", "2i", 0.3398, 0.6138, 0.6186], ["H", "2i", 0.421, 0.6116, 0.048], ["H", "2i", 0.4271, 0.1004, 0.4104], ["H", "2i", 0.428, 0.6942, 0.8744], ["H", "2i", 0.5263, 0.2988, 0.7035], ["O", "2i", 0.1084, 0.3748, 0.6671], ["O", "2i", 0.2583, 0.5072, 0.5382], ["O", "2i", 0.2619, 0.0841, 0.7536], ["O", "2i", 0.4133, 0.2006, 0.6191], ["N", "2i", 0.3047, 0.5464, 0.1897], ["N", "2i", 0.4907, 0.788, 0.7268]], "relaxed_in": "r²SCAN+rVV10", "before_relaxation": {"source": "a measured one from the Crystallography Open Database", "space_group": "P-1", "cell": {"a": 7.443, "b": 8.699, "c": 11.438, "alpha": 99.82, "beta": 105.66, "gamma": 111.36}, "sites": [["C", "2i", 0.0007, 0.2862, 0.136], ["C", "2i", 0.0146, 0.7522, 0.99], ["C", "2i", 0.0232, 0.2108, 0.4544], ["C", "2i", 0.0728, 0.9587, 0.5242], ["C", "2i", 0.1342, 0.3698, 0.5696], ["C", "2i", 0.1373, 0.3653, 0.9793], ["C", "2i", 0.16, 0.4356, 0.2233], ["C", "2i", 0.1856, 0.9112, 0.0876], ["C", "2i", 0.2302, 0.9316, 0.2163], ["C", "2i", 0.2542, 0.0895, 0.6447], ["C", "2i", 0.2914, 0.5115, 0.0734], ["C", "2i", 0.3093, 0.0477, 0.0543], ["C", "2i", 0.3888, 0.0814, 0.3037], ["C", "2i", 0.4643, 0.192, 0.1489], ["H", "2i", 0.0844, 0.7742, 0.6058], ["H", "2i", 0.0963, 0.7888, 0.8387], ["H", "2i", 0.1212, 0.2061, 0.4142], ["H", "2i", 0.1316, 0.94, 0.459], ["H", "2i", 0.1346, 0.3452, 0.8962], ["H", "2i", 0.1531, 0.8442, 0.2436], ["H", "2i", 0.1671, 0.4592, 0.3072], ["H", "2i", 0.2869, 0.0409, 0.9692], ["H", "2i", 0.3115, 0.5832, 0.6043], ["H", "2i", 0.3917, 0.5889, 0.0515], ["H", "2i", 0.416, 0.092, 0.3897], ["H", "2i", 0.4545, 0.7185, 0.8751], ["H", "2i", 0.4895, 0.2695, 0.6816], ["O", "2i", 0.1175, 0.3781, 0.6724], ["O", "2i", 0.2488, 0.4977, 0.5413], ["O", "2i", 0.2601, 0.0897, 0.7518], ["O", "2i", 0.4001, 0.1949, 0.6163], ["N", "2i", 0.3041, 0.5478, 0.1941], ["N", "2i", 0.4947, 0.7884, 0.728]]}}, "values": {"formation_energy_eV_per_atom": -0.283, "energy_above_hull_meV_per_atom": 187, "cohesive_energy_eV_per_atom": 5.11, "band_gap_eV": 3.06, "gap_is_direct": false, "least_direct_gap_eV": 3.1, "density_g_per_cm3": 1.56, "volume_Å3_per_atom": 8.84, "magnetic_order": "none", "covalent_groups_of_non_metals_per_formula_unit": {"C10H8N2": 2, "C8H10O8": 1}, "dimensions_of_bonding": 0, "is_polar": false, "nearest_neighbours_Å": {"H–O": 1.04, "C–H": 1.08, "C–O": 1.22, "C–N": 1.33, "C–C": 1.38}, "neighbours": {"C1, C6, C9 and C12": "1 H at 1.08 Å and 2 C at 1.38 to 1.40 Å (C–C–C 119 to 120°)", "C2 and C8": "3 C at 1.40 to 1.48 Å", "C3": "2 H at 1.09 and 1.10 Å (106° apart) and 2 C at 1.51 and 1.52 Å (C–C–C 115°)", "C4": "1 H at 1.09 Å and 3 C (2 at 1.52 and 1 at 1.56 Å)", "C5 and C10": "2 O at 1.22 to 1.32 Å (124° apart) and 1 C at 1.51 to 1.52 Å", "C7, C11, C13 and C14": "1 H at 1.08 to 1.09 Å, 1 N at 1.33 to 1.34 Å and 1 C at 1.38 Å (N–C–C 122 to 123°)", "H1, H2, H3, H4, H5, H6, H7, H8, H10, H11 and H12": "1 C at 1.08 to 1.10 Å", "H9 and H13": "1 O at 1.04 to 1.06 Å, facing 1 N at 1.50 to 1.57 Å (O–H···N 170 to 172°)", "O1 and O3": "1 C at 1.22 Å", "O2 and O4": "1 H at 1.04 to 1.06 Å and 1 C at 1.31 to 1.32 Å", "N1 and N2": "2 C at 1.33 to 1.34 Å (118 to 119° apart)"}, "lowest_mixture_of_other_formulas": [{"formula": "C", "share_of_atoms": 0.417}, {"formula": "NH3·H2O", "space_group": "Pbca", "share_of_atoms": 0.318, "formation_energy_eV_per_atom": -0.675}, {"formula": "H2O", "space_group": "R-3", "share_of_atoms": 0.136, "formation_energy_eV_per_atom": -1.067, "structure_is_from": "the Materials Project"}, {"formula": "(NH4)2CO3·H2O", "space_group": "Pnma", "share_of_atoms": 0.129, "formation_energy_eV_per_atom": -0.855, "structure_is_from": "OQMD"}], "energy_above_that_mixture_meV_per_atom": 187}, "measured": ["Measured at an unlisted temperature: a = 7.443 Å, b = 8.699 Å, c = 11.438 Å, α = 99.82°, β = 105.66° and γ = 111.36° (Zhang et al., Acta Crystallographica E, 2009; COD 2222546). The relaxed volume is 7.9% smaller. In the measured cell, the relaxed fractional coordinates put every atom but H within 0.11 Å of its measured place, and every H within 0.31 Å. A measured place of H is often rough, above all where it was found with X-rays, which hardly see H and put it too near the atom that it is bonded to."], "notes_on_the_results": {"notes": ["DFT reaches this structure both by itself and after a learned potential has taken the relaxation's first steps. No distortion of lower symmetry was looked for, except any that an order of spins or orbitals brings, so the crystal may be unstable against one.", "Its volume ends 8% smaller and its cell's a ends 6% shorter than in the measured structure from which it began. The calculation leaves out thermal and zero-point expansion.", "The strongest bonds, judged by their lengths, form separate C₈H₁₀O₈ and C₁₀H₈N₂ groups, and the shortest contact between those is H–N at 1.50 Å. Between atoms other than H it is O–N at 2.56 Å.", "No moments survive from a start with parallel spins.", "The band gap is indirect, from the zone-boundary point k = (0, 0, 0.5) to a point near k = (−0.3, 0.54, 0.22). The least direct gap lies at the zone-boundary point k = (0, 0, 0.5). Here k is in the reciprocal axes of the conventional cell."]}, "run_times": {"relaxation_and_ground_state": ["The learned potential PET-MAD, first guess at the structure, which DFT may not use (66 atoms): 37 s on 4 vCPUs (Intel Xeon).", "r²SCAN+rVV10 single point, 2 runs (66 atoms, 18 k-points, spin-polarised): 14 to 19 s each on 16 vCPUs (AMD EPYC).", "r²SCAN+rVV10 relaxation, 5 runs (66 atoms): from 10 s (18 k-points, 2 steps) to 42 s (18 k-points, 15 steps) on 16 vCPUs (AMD EPYC), summing to 1.9 min.", "r²SCAN+rVV10 single point with band energies, 3 runs (66 atoms, 18 k-points): from 10 s (bands at 15 k-points) to 15 s (bands at 23 k-points) on 16 vCPUs (AMD EPYC), summing to 40 s.", "Together these used 53 vCPU-minutes."]}}